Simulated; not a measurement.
{"formula": "Ba(ClO3)2·H2O", "space_group": "C2/c", "property": "point defect", "of": {"defect": "interstitial O"}, "method": {"name": "r²SCAN supercell at one k-point, searched from several starting structures in PBEsol, corrected for its size, and set against HSE06's band edges", "program": "VASP 6.6.1, with our DFT code for the band edges and the permittivity, and pydefect 0.10.1 for the correction"}, "notes": ["Charges from +2 to −2 were calculated, in a supercell of 96 atoms whose images lie 11.9 Å apart. There, at one mean-value k-point, away from Γ, VASP relaxed 14 defect structures with PBEsol, and then, with r²SCAN, the best at each charge that the defect held. A relaxation stops, often at its first step in the second functional, once it is predicted to gain under 4 meV more in the first or 8 meV in the second, and that gain is counted. One that runs out of steps may have up to 50 meV left. The size correction (after Kumagai and Oba) uses a static permittivity of 6.2 to 7.9 by axis.", "Each charge's spin was chosen at a k-point that splits degenerate levels, and in PBEsol unless another came close there, so a higher one may be the true one. Only its likeliest places were calculated, so a lower one may have been missed. Only the nearest neighbours are listed, so longer bonds may be left out.", "The remaining notes are on the crystal's structure and ground state.", "The gap in r²SCAN is typically 20 to 30% too narrow, by our tests."], "caution": "Some of these results are doubtful; see the notes after them.", "values": {"stable_charges": null, "transition_levels": null, "formation_energy_with_fermi_level_at_valence_band_top_eV": null, "formation_energy_with_fermi_level_in_mid_gap_eV": null}, "structure": {"cell": {"a": 12.572, "b": 7.858, "c": 8.922, "beta": 131.6}, "sites": [["Ba", "4e", 0, 0.1441, 0.25], ["H", "8f", 0.0419, 0.2715, 0.8651], ["Cl", "8f", 0.1953, 0.4755, 0.6928], ["O", "4e", 0, 0.8008, 0.25], ["O", "8f", 0.1153, 0.3605, 0.1191], ["O", "8f", 0.1523, 0.0174, 0.6364], ["O", "8f", 0.191, 0.4106, 0.5306]], "relaxed_in": "r²SCAN", "starting_structure": "a measured one from the Crystallography Open Database"}, "ground_state": {"method": "r²SCAN", "program": "our DFT code", "energy_above_hull_meV_per_atom": 97, "magnetic_order": "none"}, "notes_on_the_results": {"notes": ["The band edges are HSE06's, by our DFT code, 7.1 eV apart. Aligned by the mean electrostatic potential, HSE06's valence-band top lies 0.79 eV below r²SCAN's, and its conduction-band bottom 0.47 eV above r²SCAN's, whose gap is 5.84 eV with the supercell's settings. Unless it is said below, a deep level stays put while those edges move, so its depth changes by that edge's shift.", "The defect's levels aren't settled, since at a charge of +2 a run didn't finish or didn't settle, and at a charge of −2 the whole cell rearranged. Started from the same rearrangement, the perfect supercell gains nothing that matters in PBEsol, so the rearrangement is the defect's own, and reaches too far for this cell.", "The study goes on without counting those runs of the defect, so none of the numbers below is settled. That leaves no calculated state at a charge of +2 and −2, though one there may be stable. It may lie far lower, so any formation energy below may be far too high, and any charge beyond those that were calculated is a guess. As the Fermi level rises through the gap, the defect's charge goes from +1 to 0, then −1. (+1/0) lies 2.02 eV above the valence-band top and 5.08 eV below the conduction-band bottom. (0/−1) lies 3.44 eV above the valence-band top and 3.66 eV below the conduction-band bottom.", "At a charge of −1, with one unpaired electron and 89% of the atoms' spin on two O, it has 1 O at 1.35 Å, and one Cl atom has moved 0.7 Å away from it. At a charge of 0, it has 1 O at 1.33 Å. At a charge of +1, with one unpaired electron and 73% of the atoms' spin on two O, it has 1 O at 1.24 Å.", "Formation energy, not settled: 1.52 eV with the Fermi level in mid-gap (−0.39 eV at the valence-band top and −2.04 eV at the conduction-band bottom), with a chemical potential, counted from the element at 0 K, of 0.00 eV for O, in equilibrium with solid BaCl₂ from the Materials Project, solid BaCl₂·2H₂O from the Materials Project and solid Ba(OH)Cl·2H₂O from the Materials Project. By these energies the crystal can't form from Cl₂, H₂ and O₂ at 1000 K and 1 bar (−1.20 eV for Cl, −0.71 eV for H and −1.10 eV for O), so, of the growths that its competing phases allow, the one that needs the least of those gases is taken, whether or not it is the best. Where the energy is below zero, the defect would form until it had moved the Fermi level. These energies put the crystal 82 meV per atom above its competing phases of other formulas, so it is taken as level with them, which narrows the chemical potentials' range or fixes them.", "At a charge of 0 the defect can capture an electron from the conduction-band bottom, which frees 3.66 eV. Its luminescence isn't settled, since its levels aren't, so these numbers are only for information. The atoms then move, by 4.4 amu^½ Å in mass-weighted distance, and give 1.66 eV to phonons, so the emission peaks at 2.00 eV. Of that relaxation, 0.39 eV is the correction for the cell's size, mostly for the ions' polarisation beyond it. The motion and its forces are only those within the cell. By the forces that set off that motion, the phonons' mean energy is 70 meV, and so the Huang–Rhys factor is 24. That makes the band 0.80 eV wide at half its height in the cold, and 0.86 eV at 300 K. The two states' parabolas cross 0.61 eV up, which is the classical barrier to capture without light. Any error in HSE06's gap passes into these energies.", "At a charge of +2 and −2 at least one starting structure didn't settle, or rearranged the whole cell, and is left out.", "These further numbers aren't settled. A state at a charge of −2 isn't counted, since the whole cell rearranged. If it is counted, then by r²SCAN's own states, at +1, 0, −1 and −2, (−1/−2) lies 3.34 eV below the conduction-band bottom."], "on_the_method": {"known_error": "This sort of defect wasn't checked systematically, but donors' levels deeper than 0.1 eV were 0.4 eV from measured ones on average, and anion vacancies' 0.6 eV; formation energies were 0.5 eV off for Schottky and Frenkel pairs, nearly all in halides, and a like calculation of neutral oxygen vacancies was 0.8 eV off."}}, "run_times": {"this_property": ["Our DFT code, r²SCAN single point (24 atoms, 3×3×3 k-mesh): 10 s on 4 vCPUs (Intel Xeon).", "Our DFT code, HSE06 single point with band energies (24 atoms, 16 k-points, bands at 4 k-points): 65 s on 16 vCPUs (AMD EPYC).", "Our DFT code, r²SCAN single point with band energies (24 atoms, 60 k-points, bands at 4 k-points): 9 s on 16 vCPUs (Intel Xeon).", "Our DFT code, r²SCAN DFPT Γ-point phonons, permittivity and Born charges with their ground state (24 atoms, 3×3×3 k-mesh, further k-points of its own for the field's response): 28 s on 16 vCPUs (AMD EPYC).", "pydefect, finite-size charge corrections, 10 runs: 2 to 3 s each on 4 vCPUs (AMD EPYC), summing to 24 s.", "Its runs, timed or not, include those on the perfect crystal, and any on an element, but not those behind its hull of competing phases."]}}